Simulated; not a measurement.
{"formula": "MgNb4VO12", "space_group": "P1", "property": "band gap", "method": {"name": "HSE06, without phonons or spin–orbit coupling", "program": "dft", "known_error": "In our tests on seven magnetic oxides of Ti or V, HSE06's gap was 0.9 to 2.2 eV wider than the measured one."}, "notes": ["HSE06 can hold up moments and open a false gap in a compound that is really a metal, as many with one d electron or a mixed valence are.", "The remaining notes are on the crystal's structure and ground state.", "r²SCAN+U can choose the wrong magnetic order, or give one to a crystal that really has none."], "caution": "The crystal's structure or ground state is in some doubt; see the notes after the results.", "structure": {"cell": {"a": 5.144, "b": 5.516, "c": 7.707, "alpha": 84.37, "beta": 89.74, "gamma": 89.84}, "sites": [["Mg", "1a", 0, 0.0004, -0.0003], ["Nb", "1a", 0.0062, 0.4387, 0.7104], ["Nb", "1a", 0.0103, 0.4079, 0.2345], ["Nb", "1a", 0.5074, 0.9383, 0.7113], ["Nb", "1a", 0.5068, 0.9095, 0.2382], ["V", "1a", 0.5098, 0.5132, 0.0121], ["O", "1a", 0.118, 0.3952, 0.4576], ["O", "1a", 0.1957, 0.0817, 0.7796], ["O", "1a", 0.1991, 0.7046, 0.1333], ["O", "1a", 0.3088, 0.1957, 0.1355], ["O", "1a", 0.3182, 0.5809, 0.7799], ["O", "1a", 0.3958, 0.8981, 0.4614], ["O", "1a", 0.6402, 0.8704, 0.956], ["O", "1a", 0.6855, 0.5759, 0.2507], ["O", "1a", 0.7042, 0.2056, 0.6575], ["O", "1a", 0.8116, 0.7074, 0.6532], ["O", "1a", 0.8262, 0.0775, 0.2429], ["O", "1a", 0.8781, 0.3741, 0.9553]], "relaxed_in": "r²SCAN+U (U = 1 eV on V)", "starting_structure": "a calculated one from the Materials Project"}, "values": {"band_gap_eV": 1.08, "gap_type": null, "least_direct_gap_eV": null, "sizes_of_the_largest_moments_within_atomic_spheres_μB": {"V": 2.04}}, "ground_state": {"method": "r²SCAN+U", "program": "dft", "energy_above_hull_meV_per_atom": 65, "band_gap_eV": 0.54, "magnetic_order": "antiferromagnetic"}, "notes_on_the_results": {"notes": ["Whether the gap is direct is left open, since the calculated cell, of 36 atoms, is nearly 4 copies of a smaller one, whose bands it folds together.", "The remaining notes are on the crystal's structure and ground state.", "Learned potentials relaxed some other structures of this formula and put them higher, and DFT didn't calculate them, so one may still be lower."]}, "run_times": {"this_property": ["HSE06 single point with band energies (36 atoms, 16 k-points, bands at 1 k-point, spin-polarised): 3.5 min on 16 vCPUs (AMD EPYC)."]}}